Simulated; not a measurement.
{"formula": "Ag2CdO4", "space_group": "I4_1/a", "property": "band gap under pressure", "method": {"name": "r²SCAN, from cells of slightly less and more volume with the shape and atoms relaxed, at 0 K", "program": "dft", "known_error": "In our tests of r²SCAN on nine mostly stiff crystals without moments, the gap's dE/d ln V was on average 1.0 eV from the measured one and its dE/dP 7 meV per GPa, though a soft crystal's error per GPa can be many times that."}, "notes": ["The remaining notes are on the crystal's structure and ground state.", "The gap of an oxide of Zn, Cd, In or tetravalent Sn in r²SCAN is often half the real one."], "caution": "Some of these results are doubtful; see the notes after them.", "values": {"gap_slope_with_pressure_meV_per_GPa": 1.1, "gap_slope_with_log_volume_eV": -0.14, "least_direct_gap_slope_with_log_volume_eV": null, "hydrostatic_bulk_modulus_GPa": 123}, "structure": {"origin_choice": 2, "cell": {"a": 5.874, "c": 10.032}, "sites": [["Ag", "8c", 0, 0, 0], ["Cd", "4b", 0, 0.25, 0.625], ["O", "16f", 0.1541, 0.0503, 0.8245]], "relaxed_in": "r²SCAN", "starting_structure": "a guess, made by putting other elements into another crystal's structure, and relaxing or resizing it with learned potentials"}, "ground_state": {"method": "r²SCAN", "program": "dft", "energy_above_hull_meV_per_atom": 0, "band_gap_eV": 1.11, "magnetic_order": "none"}, "notes_on_the_results": {"notes": ["With 2% less and more volume (steps of 0.02 in ln V), and the shape and atoms relaxed, the pressure changes by +2.59 and −2.33 GPa, which is a bulk modulus of 123 GPa. Each 1% of volume changes a by 0.37% and c by 0.26%.", "The r²SCAN gap changes by +3 meV when squeezed and by −3 meV when stretched, so dE/d ln V is −0.14 eV and dE/dP is 1.1 meV per GPa.", "The least direct gap changes by −8 meV when squeezed and by −14 meV when stretched. Those make no single slope. The squeezed side alone gives a dE/d ln V of 0.39 eV and the stretched side −0.72, and neither counts as a result.", "A slope of under 1 eV in the volume is within the method's error, so even its sign is unsure."]}, "run_times": {"this_property": ["r²SCAN relaxation in a fixed cell, 5 runs (14 atoms, 245 k-points): from 6 s (1 step) to 17 s (4 steps) on 16 vCPUs (AMD EPYC), summing to 60 s.", "r²SCAN single point with band energies, 3 runs (14 atoms, 4×4×4 k-mesh, bands at 46 k-points): 9 to 12 s each on 4 vCPUs (AMD EPYC), summing to 32 s.", "Together these used 18 vCPU-minutes."]}}